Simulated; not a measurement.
{"formula": "Tl3PS4", "space_group": "Pnma", "property": "relaxed structure and ground state", "method": {"name": "vdW-DF2", "program": "VASP 6.6.1", "in_general": "The crystal is relaxed with density functional theory in VASP, a plane-wave PAW code, using vdW-DF2, a nonlocal van der Waals functional, with spin. DFT starts from a learned potential's guess (PET-MAD or PET-OMat) where that lies near the starting structure, and from the starting structure too where the guess goes far. A few collinear magnetic orders are tried wherever a moment survives, and the relaxation keeps the starting symmetry unless such an order lowers it. All this is at 0 K, for perfectly ordered crystals, without zero-point energy, spin–orbit coupling or a Hubbard U. VASP gives the energies, forces and stresses, and our own optimiser moves the atoms and the cell, with the stress corrected for the finite cutoff.", "caveats": ["Spin–orbit coupling, which is left out, may narrow this gap. In our tests on 202 insulators with thallium, pooled over methods from PBE and r²SCAN to hybrids and G₀W₀, it took 0.15 eV off the gap in the median, and up to 1.0."]}, "structure": {"cell": {"a": 9.235, "b": 11.367, "c": 9.434}, "sites": [["Tl", "4c", 0.1194, 0.25, 0.1031], ["Tl", "8d", 0.0625, 0.5513, 0.3022], ["P", "4c", 0.2247, 0.25, 0.523], ["S", "4c", 0.0186, 0.25, 0.4308], ["S", "4c", 0.1972, 0.25, 0.7461], ["S", "8d", 0.1602, 0.5984, 0.9654]], "relaxed_in": "vdW-DF2", "starting_structure": "a measured one from the Crystallography Open Database", "before_relaxation": {"space_group": "Pnma", "cell": {"a": 8.733, "b": 10.849, "c": 8.959}, "sites": [["Tl", "4c", 0.1219, 0.25, 0.1115], ["Tl", "8d", 0.0551, 0.5488, 0.3029], ["P", "4c", 0.224, 0.25, 0.527], ["S", "4c", 0.011, 0.25, 0.438], ["S", "4c", 0.202, 0.25, 0.755], ["S", "8d", 0.16, 0.5964, 0.965]]}}, "values": {"volume_Å3_per_atom": 30.95, "density_g_per_cm3": 5.18, "formation_energy_eV_per_atom": -0.518, "band_gap_eV": 2.15, "least_direct_gap_eV": 2.15, "magnetic_order": "none"}, "measured": ["Measured at an unlisted temperature: a = 8.733 Å, b = 10.849 Å and c = 8.959 Å (Bulletin de la Societe Chimique de France, page 429, 1981; COD 1530880). The relaxed volume is 16.7% larger. In the measured cell, the relaxed fractional coordinates put every atom within 0.10 Å of its measured place."], "notes_on_the_results": {"notes": ["Relaxed Tl₃PS₄: space group Pnma, 32 atoms in the primitive cell, 30.95 Å³ per atom, 5.18 g/cm³", "Neighbours: Tl1 has 5 S at 3.17 to 3.70 Å [2 more S at 4.19 Å]. Tl2 has 7 S at 3.21 to 3.67 Å [1 more S at 4.35 Å]. P has 4 S (1 at 2.09, 2 at 2.10 and 1 at 2.12 Å). S1 has 1 P at 2.09 Å and 6 Tl at 3.23 to 3.70 Å. S2 has 1 P at 2.12 Å and 5 Tl (2 at 3.21, 2 at 3.33 and 1 at 3.44 Å). S3 has 1 P at 2.10 Å and 4 Tl at 3.17 to 3.67 Å. The shortest Tl–P distance is 3.83 Å and Tl–Tl 3.94 Å.", "Formation energy: −0.518 eV per atom, from hcp Tl (space group P6_3/mmc), black P (space group Cmce; measured enthalpies usually start from red P or else from white P, which lies higher) and orthorhombic S₈ (space group Fddd).", "Magnetism: no moments survive from a start with parallel spins.", "Band gap (vdW-DF2): 2.15 eV, direct, at Γ. Spin–orbit coupling, which is left out, may narrow this gap. In our tests on 202 insulators with thallium, pooled over methods from PBE and r²SCAN to hybrids and G₀W₀, it took 0.15 eV off the gap in the median, and up to 1.0."]}, "run_times": {"this_calculation": ["The learned potential PET-MAD, first guess at the structure, which DFT may not use (32 atoms): 10 s on 4 vCPUs (Intel Xeon).", "VASP, vdW-DF2 single point (32 atoms, 8 k-points, spin-polarised, light settings): 4.0 min on 32 vCPUs (AMD EPYC).", "The learned potential PET-OMat, finite-difference Hessian to precondition DFT's relaxation, 2 runs (32 atoms): 10 s each on 4 vCPUs (Intel Xeon).", "VASP, vdW-DF2 relaxation, 2 runs (32 atoms): 12 min (8 k-points, 6 steps) and 13 min (24 k-points, 3 steps) on 32 vCPUs (AMD EPYC).", "VASP, vdW-DF2 single point with band energies (32 atoms, 12 k-points, bands at 51 k-points): 13 min on 32 vCPUs (AMD EPYC).", "Together these used 22 vCPU-hours."]}}